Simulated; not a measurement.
{"formula": "RbNa3Pa4S12", "space_group": "Im-3", "property": "Bader charges", "method": {"name": "r²SCAN+rVV10, with Bader's analysis of the density", "program": "our DFT code", "known_error": "In our tests on over 100 crystals, our DFT code's and VASP's mean charges of an element differed by 0.01 e in the median, and by about 0.3 e at most, in perchlorates, where our DFT code's match a calculation with all the electrons."}, "notes": ["A Bader charge is not an oxidation state: in a salt it's usually smaller, and in an alloy it also counts how the atoms share the space.", "Our own script averages the atoms' charges, and gives any maximum of the density on a bond between two like atoms of a non-metal or metalloid to those atoms.", "The values leave out spin–orbit coupling.", "The remaining notes are on the crystal's structure and ground state.", "Few compounds of Pa have been made, so a missing competing phase is likelier than usual.", "The gap in r²SCAN+rVV10 is typically 20 to 30% too narrow, by our tests.", "With spin–orbit coupling a gap in r²SCAN+rVV10 is usually too narrow, so it needn't be nearer the real one than the gap without."], "structure": {"cell": {"a": 10.095}, "sites": [["Rb", "2a", 0, 0, 0], ["Na", "6b", 0, 0.5, 0.5], ["Pa", "8c", 0.25, 0.25, 0.25], ["S", "24g", 0, 0.1934, 0.297]], "relaxed_in": "r²SCAN+rVV10", "starting_structure": "a calculated one from the Alexandria database"}, "values": {"mean_charges_e": {"Rb": 0.83, "Na": 0.88, "Pa": 2.36, "S": -1.08}, "mean_basin_volumes_Å3": {"Rb": 25.7, "Na": 10.4, "Pa": 18.7, "S": 31.9}}, "ground_state": {"method": "r²SCAN+rVV10", "program": "our DFT code", "energy_above_hull_meV_per_atom": 44, "magnetic_order": "none"}, "run_times": {"this_property": ["Our DFT code, r²SCAN+rVV10 single point with Bader charges (20 atoms, 5×5×5 k-mesh): 15 s on 16 vCPUs (AMD EPYC)."]}}